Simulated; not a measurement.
{"film": "amorphous In–Ga–Zn oxide (In:Ga:Zn = 2:1:2)", "defect": "one H in an oxygen vacancy", "method": "Plane-wave PAW DFT in VASP 6.6.1, with the potentials In_d, Ga_d_GW, Zn, O and H, at 450 eV, in a periodic amorphous cell of about 72 metal atoms, made self-consistent at the one k-point (¼, ¼, ¼). Each run begins with a rough one in PBEsol, which in a charged cell gives a BRMIX warning, as it starts from neutral atoms. Every run is a single point at a structure that r²SCAN relaxed in our DFT code, in a cell that a learned potential had quenched. A defect's structure is a minimum from a search about one site. It needn't be the lowest there, nor its charge the stable one. The cell has one defect for about 100 O, and a uniform background cancels any charge. Its O are matched to the perfect film's by the least movement, which also names any vacant site, and a distance from the defect is from the nearest of that site and its H. r²SCAN and LAK are meta-GGAs, and HSE06 is a screened hybrid. A shift is a core electron's binding energy, as XPS sees it, less its element's mean in the perfect cell. An initial-state shift has no hole, and is that of the depth of r²SCAN's 1s level, for the metals too. A shift with the hole comes from the cost in total energy of taking an electron from one atom's O 1s, In 3d, Ga 2p or Zn 2p shell and out of the cell, while the valence electrons relax, without spin, and the atoms and the other core electrons are held. That cost less the 1s level's depth is set against its mean over eight O, or two atoms of that metal, drawn at random from the perfect cell, and the difference is added to the initial-state shift. A defect's cell is aligned with the perfect one on the levels of the half of the atoms that lie furthest from the defect. The atoms described are any hydroxyl's O, the nearest metal to any H on metal and, where electrons are trapped, the nearby metal or pair of metals whose spheres gain most s electrons in r²SCAN. Beside an H, those must also match the metals that hold the electrons in our DFT code. If that leaves no O or no metal, the most changed one is added, which is that within 4 Å whose 1s level the defect moves most, up or down. In, Ga and Zn count as bonded to O within 2.65, 2.35 and 2.5 Å, and to H within 2.45, 2.2 and 2.25, and H to O within 1.3.", "film's_making": "The film is modelled by 7 cubic, periodic and stoichiometric cells of 161 atoms, with no surface and no hydrogen of their own. A learned potential cooled each from a melt, at 10 K/ps from 1,900 to 700 K, at no pressure. 1 more of this film's cells was dropped for beginning to crystallise. r²SCAN relaxed the cells to zero pressure, though a cube keeps a shear stress of about 1 GPa, and aged them: it put a vacancy (neutral, and +2) or a proton at each O, or a hydride beside each metal atom, relaxed, undid that and relaxed again, and kept any form that was over 0.04 eV lower with no O–O or metal–metal bond. A wider search can still find lower ones. A sputtered or ALD film isn't made so, and its structure may differ.", "known_errors": "An initial-state shift can have the wrong sign beside a defect: in our first 450 or so defects, r²SCAN's hole added 0.4 to 1.0 eV at a hydroxyl, and took 0.3 to 1.0 eV from a metal with trapped electrons, 0.2 ± 0.1 from a hydride's metal and 0.1 ± 0.2 from an O beside a vacancy. Beside a charged defect that was alone, with no free carriers, the shifts would be roughly 0.2 eV higher for each positive charge and lower for each negative one, which can be 100% of them, and that isn't added. The few drawn atoms leave the zero of the shifts with a hole unsure by about 0.04 eV, or 8% of a shift of 0.5 eV. In five defects' cells, a cutoff of 600 eV or four k-points moved r²SCAN's shifts by at most 0.01 eV, or 2% of their mean size. Between gases, such shifts were within about 5% of those of PySCF with all electrons, though each metal had only two or three gases. No larger cell was tried, and no second code has repeated a film.", "lab_check": "Against hydroxyls' measured O 1s shifts in eight crystalline hydroxides and oxyhydroxides, r²SCAN's were 14% (0.16 eV) off on average, mostly too small, which passes our bar of 25%. LAK's and HSE06's were 12% off. In amorphous InGaZnO₄, ZnGa₂O₄ and ZnAl₂O₄, seven separations of O 1s from a metal's line, less the same in that metal's own oxide, were 92% (0.23 eV) off in r²SCAN, which misses that bar, though the sources themselves scatter by 0.1 to 0.3 eV. The shifts of metal–metal bonds in GaSe and InSe had the right sign and were 33% too small, but are too few for a test. No shift at a vacancy or a hydride was checked.", "series": "XPS shifts: single H atoms in oxygen vacancies in amorphous In–Ga–Zn oxide (In:Ga:Zn = 2:1:2)", "cell": {"name": "cell 1, site 77", "atoms_with_no_defect": "In28 Ga14 Zn28 O91", "side_Å": 12.74, "film's_density_g/cm³": 6.03}, "charge": "−1", "hydrogen_is": "H on metal", "metals_about_the_vacant_site_in_the_perfect_film": "In3", "atoms_within_4_Å_of_the_defect_or_described_below,_by_their_numbers_in_this_cell,_xyz_in_Å": "the vacant site: 0.38 -0.99 0.19; H 160: 0.00 0.00 0.00; In 7: -1.05 0.13 1.38; In 13: 0.63 -2.96 -0.38; In 18: 2.50 -0.89 0.28; Ga 35: 0.91 1.64 -1.70; O 89: 2.39 1.05 -0.60; O 85: -1.17 -2.20 -1.68; O 152: -0.93 1.62 -2.11; O 82: 1.00 -0.12 -2.76; In 3: -1.11 -0.36 -2.71; O 143: -0.55 -1.48 3.06; O 149: 2.34 -0.36 2.46; O 70: -2.78 -0.99 0.86; O 126: -1.98 2.10 1.13; O 125: 0.69 3.11 -0.50; O 97: -0.22 1.26 3.00; O 150: -0.76 -4.22 0.50; Zn 61: -2.96 -1.78 -0.90; O 151: 3.44 -2.12 -1.28; Zn 46: 1.77 1.53 2.75; O 86: 1.07 -3.47 -2.63; In 26: 2.42 -1.63 -3.06; In 15: -1.22 3.72 -0.11; In 14: 1.41 -1.56 4.01", "about_this_form": ["Its H is bonded as at charge +1, and metals nearby trap the two further electrons. Except in Ga-rich films with no In, such forms nearly always lie over their site's form at +1 in HSE06, even with the Fermi level at the conduction edge."], "atoms": [{"line": "O 1s of atom 125", "is": "the most changed O within 4 Å", "neighbours_(and_how_many_O_each_metal_has)": "Ga at 1.91 Å (5 O), In at 2.04 Å (5 O), In at 2.19 Å (6 O)", "from_the_defect_Å": 3.23, "in_the_perfect_film": "Ga at 1.88 Å (4 O), In at 2.08 Å (5 O), Ga at 2.09 Å (5 O), In at 2.56 Å (6 O)", "moved_from_there_Å": 0.65, "initial-state_shift_in_r²SCAN_eV": -0.84, "of_which_the_change_from_the_perfect_film_eV": -0.75, "shift_with_the_hole_eV": {"r²SCAN": -0.92, "LAK": -0.94, "HSE06": -0.93}}, {"line": "In 3d of atom 7", "is": "the nearest metal to an H on metal", "neighbours": "O at 2.12, 2.14, 2.20 and 2.38 Å; H at 1.74 Å; nearest metal Zn at 3.10 Å", "from_the_defect_Å": 1.74, "in_the_perfect_film": "O at 2.07, 2.08, 2.12, 2.28 and 2.32 Å; nearest metal Zn at 3.18 Å", "moved_from_there_Å": 0.2, "initial-state_shift_in_r²SCAN_eV": 0.11, "of_which_the_change_from_the_perfect_film_eV": 0.05, "shift_with_the_hole_eV": {"r²SCAN": -0.12, "LAK": -0.12, "HSE06": -0.12}}, {"line": "In 3d of atom 13", "is": "a metal with a share of the trapped electrons", "neighbours": "O at 2.08, 2.35, 2.35 and 2.48 Å; nearest metal In at 2.87 Å", "from_the_defect_Å": 2.06, "in_the_perfect_film": "O at 2.07, 2.16, 2.20, 2.26, 2.27 and 2.44 Å; nearest metal Zn at 3.04 Å", "moved_from_there_Å": 0.25, "s_electrons_gained_in_r²SCAN": 0.21, "initial-state_shift_in_r²SCAN_eV": 0.49, "of_which_the_change_from_the_perfect_film_eV": 0.24, "shift_with_the_hole_eV": {"r²SCAN": -0.1, "LAK": -0.06, "HSE06": -0.1}}, {"line": "In 3d of atom 18", "is": "a metal with a share of the trapped electrons", "neighbours": "O at 2.12, 2.17, 2.20 and 2.25 Å; nearest metal In at 2.87 Å", "from_the_defect_Å": 2.12, "in_the_perfect_film": "O at 2.09, 2.12, 2.12, 2.15 and 2.16 Å; nearest metal Zn at 3.00 Å", "moved_from_there_Å": 0.35, "s_electrons_gained_in_r²SCAN": 0.07, "initial-state_shift_in_r²SCAN_eV": 0.3, "of_which_the_change_from_the_perfect_film_eV": 0.26, "shift_with_the_hole_eV": {"r²SCAN": -0.2, "LAK": -0.23, "HSE06": -0.21}}], "other_atoms_within_4_Å": {"columns": "the atom (and its neighbours), its distance from the defect in Å, its initial-state shift in r²SCAN, and the change in that from the perfect film, in eV", "rows": ["Ga 35 (5 O, was 4 O) 2.53 -0.39 -0.51", "O 89 (In2GaZn) 2.67 -0.20 -0.57", "O 85 (In2Zn2) 2.72 0.17 0.05", "O 152 (InGaZn) 2.82 -0.07 -0.48", "O 82 (In2GaZn, was In2Zn) 2.94 -0.36 0.22", "In 3 (5 O) 2.95 -0.14 -0.12", "O 143 (In3Zn) 3.06 0.10 -0.01", "O 149 (In2Zn2) 3.06 0.43 -0.04", "O 70 (InZn2) 3.07 -0.11 0.02", "O 126 (In3Zn) 3.10 -0.23 -0.08", "O 97 (In2Zn2) 3.26 -0.46 -0.11", "O 150 (In2Ga) 3.44 -0.11 -0.01", "Zn 61 (4 O) 3.57 0.11 0.01", "O 151 (In4) 3.58 -0.24 -0.42", "Zn 46 (4 O) 3.61 -0.13 0.02", "O 86 (In2GaZn) 3.82 0.41 0.22", "In 26 (6 O) 3.89 -0.32 -0.14", "In 15 (5 O) 3.92 0.17 -0.04", "In 14 (5 O) 4.00 0.34 0.05"]}, "initial-state_shifts_in_r²SCAN_of_the_cell's_90_O": {"mean_change_from_the_perfect_film_of_the_13_within_4_Å_eV": -0.15, "greatest_eV": {"here": 1.2, "at_the_same_sites_in_the_perfect_film": 1.14}, "number_over_+0.8_eV": {"here": 1, "at_the_same_sites_in_the_perfect_film": 1}}, "rough_addition_to_the_shifts_beside_the_defect_if_it_were_alone,_with_no_background_or_free_carriers,_as_a_point_charge_in_the_film's_calculated_static_permittivity_eV": -0.2, "mean_seconds_for_one_hole_on_16_vCPUs,_with_the_last_two_starting_from_r²SCAN's_orbitals": {"the start in PBEsol": 317, "r²SCAN": 430, "LAK": 556, "HSE06": 3197}, "run_times": ["r²SCAN ground state, with core levels and field gradients, in VASP, 2 runs (161 atoms): 480 to 555 s each on 16 vCPUs (Intel Xeon).", "single points with a core hole in r²SCAN, then LAK, then HSE06, in VASP, 4 runs (161 atoms): 2,553 to 8,416 s each on 16 vCPUs (AMD EPYC, Intel Xeon).", "LAK ground state, with core levels and field gradients, in VASP (161 atoms): 778 s on 16 vCPUs (AMD EPYC).", "HSE06 ground state, with core levels and field gradients, in VASP (161 atoms): 2,646 s on 16 vCPUs (Intel Xeon)."]}